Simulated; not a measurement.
{"material": "amorphous SiO₂/largely crystalline HfO₂ with an oxide layer of 50% In and 50% Li", "family": "dipole layers between amorphous silica and largely crystalline hafnia", "design": {"dopant": "Li", "codopant": "In", "share": 50}, "added_cations_1e14_per_cm2": {"In": 3.63, "Li": 3.63}, "method": "Learned potentials made this structure. NEP89 quenched the two films, and PET-MAD relaxed them, and then, with every mass set to 25 u, melted the middle of the stack at 5000 K, held it at 3200 K for 4.5 ps, cooled it to 1400 K in 9 ps and then to 100 K, and relaxed it. r²SCAN at 500 eV (PAW, Γ point, dipole correction) then relaxed it for up to 12 steps, towards 0.12 eV/Å. Atoms tagged 0 stayed where the potentials put them, and those tagged 2 moved as one body. The undoped stacks' and crystalline oxides' values were calculated beforehand in the DFT code, with the same PAW files. A threshold shift is the vacuum step of a blank, which is the same stack with a layer of HfO₂, less this stack's.", "check_against_measurements": "This method missed its check: for six elements, differences between mean shifts were 0.32 V off, where 0.25 was allowed and predicting no change gives 0.44. That supports a large change's direction, and not its size. The other quantities are unchecked. No measured shift was compared for In. No measured shift was compared for Li.", "limits": "There is no silicon channel, gate metal or fixed charge, and the layer was put at the interface by hand. The potentials have no explicit long-range electrostatics. PET-MAD's energies favour large dipoles more than r²SCAN's do, so it probably exaggerates differences between layers. The slab's free faces can set its gap. The melt's height is fixed by an assumed volume for each oxide, which the added thickness mostly repeats.", "note": "This is one small glass. Its step scatters from glass to glass by 0.6 to 1.2 V, depending on the layer, so only the mean of many is a prediction. A state's shares are as the DFT code divides it among the atoms, and another division would give other shares.", "zero_of_the_shifts": "The blank only adds HfO₂ to HfO₂, which should shift nothing, yet its vacuum step lies 0.26 ± 0.05 V from that of the stack with no layer, for an unknown cause. So the zero of these shifts is unsure by about that much, and those from the blank were mostly more negative than the measured ones.", "threshold_shift_of_all_cells_V": {"mean": -0.662, "standard_error": 0.074, "cells": 127, "mean_from_the_stack_with_no_layer": -0.394}, "r2SCAN": {"vacuum_step_hafnia_less_silica_eV": -1.214, "slab_gap_eV": 3.599, "highest_filled_state_shares": {"O": 0.95, "Si": 0.01, "Hf": 0.04, "In": 0.01, "Li": 0.0}, "lowest_empty_state_shares": {"O": 0.55, "Si": 0.03, "Hf": 0.08, "In": 0.33, "Li": 0.02}, "threshold_shift_V": -0.203, "largest_force_left_eV_per_angstrom": 0.11, "dopants": {"In": {"effective_coordination_number": 4.77, "oxygen_bond_angstrom": 2.141, "share_of_its_oxygens_on_Si": 0.47, "share_of_its_oxygens_on_Hf": 0.67}, "Li": {"effective_coordination_number": 3.68, "oxygen_bond_angstrom": 2.008, "share_of_its_oxygens_on_Si": 0.8, "share_of_its_oxygens_on_Hf": 0.53}}, "Si_O_Si_bridges": 38, "oxygens_on_one_Si": 20, "O_O_bonds": 0}, "structure_from_the_learned_potentials": {"cell_angstrom": [10.5, 10.5, 28.0], "elements": "O O O O O O Si O O O O O Si Si O O Si O O Si O O Si Si O O O Si O Si Si O O O O O Si O O O Si O O Si Si Si O Si Si Si Si Si O O Si Si O O O O O Si O O Si O O O O O O O Hf O Hf Hf O Hf Hf Hf O Hf O O O O O O O Hf Hf O Hf Hf O O O O Hf O O O Hf O O O O Hf O O O O O Hf O O O Hf Hf Hf O Hf O O O Hf Hf O O O O O O O O O O Hf Hf O O O Hf O O In O Li In Li In Li O O Li O O In O O", "tags": "1101110100001111010000111111010101100110101000101111100111111001100000012111212122221221212121112122112121121112211121111222212211221222212111221111111111111111", "positions_angstrom": [[8.399, 4.134, 12.793], [4.04, 8.656, 11.81], [5.738, 10.232, 6.176], [6.521, 2.383, 13.322], [1.33, 1.337, 15.007], [7.672, 2.503, 8.896], [6.43, 6.566, 7.404], [1.652, 6.066, 11.765], [1.25, 0.537, 7.289], [0.655, 1.933, 5.168], [3.642, 8.702, 6.614], [6.142, 5.999, 8.926], [0.019, 4.393, 15.682], [4.962, 6.47, 9.932], [10.027, 1.243, 8.974], [3.232, 0.185, 10.51], [0.728, 7.141, 7.805], [1.802, 2.234, 9.641], [9.621, 7.134, 5.258], [8.644, 1.46, 8.143], [10.139, 5.967, 7.562], [3.02, 0.403, 5.496], [6.802, 3.824, 12.625], [8.778, 0.325, 17.999], [9.232, 9.576, 13.089], [7.828, 1.194, 11.123], [9.871, 7.346, 11.897], [1.43, 2.265, 11.267], [0.461, 9.756, 5.063], [5.574, 8.862, 11.313], [0.999, 1.764, 8.326], [4.177, 5.282, 10.671], [2.16, 6.698, 7.153], [0.8, 7.314, 9.469], [5.327, 1.74, 9.929], [4.944, 6.432, 6.69], [1.363, 0.512, 5.672], [5.572, 9.663, 9.881], [1.357, 5.226, 15.962], [7.773, 0.113, 7.917], [4.544, 0.353, 9.573], [8.379, 9.39, 5.746], [7.825, 7.331, 16.787], [7.14, 9.61, 6.804], [4.124, 10.233, 6.553], [3.674, 7.267, 7.325], [5.863, 5.046, 13.072], [10.28, 2.947, 6.153], [0.855, 7.283, 11.14], [9.064, 7.912, 13.21], [9.274, 6.965, 16.112], [6.9, 2.19, 10.281], [2.765, 2.827, 12.027], [0.056, 8.493, 7.21], [9.87, 8.713, 5.757], [2.817, 9.694, 11.741], [9.742, 7.58, 14.682], [9.179, 5.328, 15.898], [0.119, 3.896, 14.157], [0.114, 3.197, 11.62], [9.344, 1.731, 13.566], [9.252, 5.818, 6.206], [8.962, 2.128, 6.691], [5.896, 7.322, 10.986], [9.719, 3.225, 12.987], [9.746, 4.379, 5.562], [3.961, 7.389, 8.92], [6.796, 8.162, 7.467], [7.65, 5.815, 6.612], [4.055, 0.388, 8.047], [0.745, 3.134, 7.469], [2.849, 10.389, 13.227], [5.185, 6.707, 21.407], [6.427, 3.373, 17.103], [5.695, 10.407, 16.234], [4.803, 3.729, 15.982], [5.184, 2.823, 22.88], [7.073, 7.848, 18.697], [3.434, 4.119, 22.51], [1.747, 0.297, 16.872], [1.685, 2.823, 22.882], [6.936, 9.37, 22.508], [10.435, 0.34, 21.122], [6.934, 2.869, 20.926], [1.517, 4.226, 18.853], [5.187, 8.075, 22.878], [5.184, 0.015, 22.932], [5.303, 8.636, 15.201], [3.432, 2.868, 20.925], [2.169, 5.745, 17.652], [3.434, 9.369, 22.508], [8.729, 9.347, 18.632], [6.932, 4.119, 22.51], [10.342, 3.102, 18.804], [3.878, 6.777, 13.912], [1.645, 6.896, 19.278], [3.434, 0.341, 21.118], [7.25, 0.024, 15.046], [8.682, 6.705, 21.408], [10.438, 8.12, 20.921], [1.519, 1.672, 19.27], [8.904, 1.448, 19.234], [10.435, 9.367, 22.509], [2.858, 1.971, 17.068], [3.436, 5.592, 21.121], [1.483, 8.768, 11.604], [5.083, 1.971, 19.236], [1.684, 6.705, 21.406], [10.336, 3.18, 16.74], [8.546, 3.926, 18.799], [1.456, 9.3, 15.375], [8.685, 8.074, 22.879], [8.684, 0.016, 22.937], [7.019, 2.569, 18.737], [3.333, 7.294, 17.104], [3.6, 3.9, 14.352], [10.435, 2.867, 20.928], [7.554, 0.604, 13.222], [0.054, 8.188, 18.872], [3.176, 2.806, 18.79], [0.013, 7.22, 17.143], [5.186, 1.456, 21.407], [3.436, 8.118, 20.923], [1.684, 5.265, 22.933], [5.184, 5.265, 22.934], [5.885, 6.763, 14.295], [1.684, 1.455, 21.409], [8.686, 2.824, 22.882], [8.772, 6.941, 19.352], [3.769, 4.444, 17.596], [8.681, 5.265, 22.936], [6.933, 5.591, 21.12], [1.655, 9.4, 18.487], [6.938, 8.12, 20.922], [1.684, 8.073, 22.877], [6.937, 0.343, 21.12], [1.685, 0.014, 22.935], [3.786, 8.558, 18.545], [10.433, 4.119, 22.512], [6.408, 9.681, 12.382], [5.723, 9.303, 18.107], [3.626, 9.918, 16.918], [8.686, 1.456, 21.411], [10.432, 5.591, 21.122], [10.077, 0.48, 17.071], [0.62, 10.376, 13.658], [5.851, 5.433, 15.724], [9.664, 0.6, 10.835], [3.22, 8.332, 15.137], [9.989, 1.742, 15.535], [3.146, 1.886, 14.04], [7.446, 4.958, 16.786], [5.244, 7.07, 19.228], [7.577, 7.353, 13.403], [4.434, 3.427, 10.567], [6.526, 3.587, 11.017], [7.312, 0.849, 17.518], [3.29, 5.191, 12.635], [0.902, 0.798, 11.709], [4.825, 1.596, 15.42]]}, "structure_after_r2SCAN": {"cell_angstrom": [10.5, 10.5, 28.0], "elements": "O O O O O O Si O O O O O Si Si O O Si O O Si O O Si Si O O O Si O Si Si O O O O O Si O O O Si O O Si Si Si O Si Si Si Si Si O O Si Si O O O O O Si O O Si O O O O O O O Hf O Hf Hf O Hf Hf Hf O Hf O O O O O O O Hf Hf O Hf Hf O O O O Hf O O O Hf O O O O Hf O O O O O Hf O O O Hf Hf Hf O Hf O O O Hf Hf O O O O O O O O O O Hf Hf O O O Hf O O In O Li In Li In Li O O Li O O In O O", "tags": "1101110100001111010000111111010101100110101000101111100111111001100000012111212122221221212121112122112121121112211121111222212211221222212111221111111111111111", "positions_angstrom": [[8.55, 4.331, 12.503], [4.105, 8.714, 11.693], [5.738, 10.232, 6.176], [6.679, 2.655, 13.247], [1.514, 1.654, 14.868], [7.672, 2.567, 8.808], [6.43, 6.566, 7.404], [1.558, 6.152, 11.768], [1.25, 0.537, 7.289], [0.655, 1.933, 5.168], [3.642, 8.702, 6.614], [6.142, 5.999, 8.926], [0.184, 4.755, 15.358], [5.02, 6.571, 9.941], [10.03, 1.257, 8.986], [3.314, 0.29, 10.526], [0.728, 7.141, 7.805], [1.892, 2.213, 9.566], [9.621, 7.134, 5.258], [8.644, 1.46, 8.143], [10.139, 5.967, 7.562], [3.02, 0.403, 5.496], [6.935, 4.072, 12.488], [8.903, 0.698, 17.746], [9.287, 9.865, 12.827], [7.854, 1.353, 11.044], [9.849, 7.554, 11.76], [1.536, 2.294, 11.176], [0.461, 9.756, 5.063], [5.645, 9.003, 11.253], [0.999, 1.764, 8.326], [4.223, 5.433, 10.742], [2.16, 6.698, 7.153], [0.817, 7.344, 9.434], [5.335, 1.867, 9.875], [4.944, 6.432, 6.69], [1.363, 0.512, 5.672], [5.648, 9.785, 9.817], [1.514, 5.608, 15.6], [7.773, 0.113, 7.917], [4.59, 0.457, 9.547], [8.379, 9.39, 5.746], [7.95, 7.616, 16.541], [7.14, 9.61, 6.804], [4.124, 10.233, 6.553], [3.674, 7.267, 7.325], [6.086, 5.322, 12.991], [10.28, 2.947, 6.153], [0.845, 7.388, 11.079], [9.1, 8.215, 13.048], [9.401, 7.272, 15.875], [6.904, 2.336, 10.203], [2.885, 2.855, 11.891], [0.056, 8.493, 7.21], [9.87, 8.713, 5.757], [2.868, 9.745, 11.689], [9.874, 8.001, 14.497], [9.312, 5.659, 15.53], [0.264, 4.134, 13.884], [0.242, 3.27, 11.424], [9.449, 1.954, 13.444], [9.252, 5.818, 6.206], [8.962, 2.128, 6.691], [6.01, 7.471, 10.906], [9.838, 3.408, 12.767], [9.746, 4.379, 5.562], [3.961, 7.389, 8.92], [6.796, 8.162, 7.467], [7.65, 5.815, 6.612], [4.055, 0.388, 8.047], [0.745, 3.134, 7.469], [2.92, 10.388, 13.203], [5.322, 7.095, 21.132], [6.532, 3.614, 16.769], [5.825, 10.676, 16.044], [4.818, 3.974, 15.813], [5.321, 3.211, 22.605], [7.179, 8.165, 18.435], [3.572, 4.507, 22.235], [1.93, 0.792, 16.796], [1.822, 3.212, 22.608], [7.073, 9.758, 22.233], [10.572, 0.728, 20.847], [7.072, 3.257, 20.651], [1.587, 4.644, 18.587], [5.324, 8.463, 22.603], [5.322, 0.404, 22.657], [5.352, 8.944, 15.055], [3.57, 3.256, 20.65], [2.226, 6.161, 17.35], [3.572, 9.758, 22.233], [8.879, 9.699, 18.322], [7.07, 4.507, 22.235], [10.442, 3.494, 18.514], [3.914, 7.062, 13.821], [1.809, 7.303, 19.022], [3.572, 0.729, 20.844], [7.452, 0.192, 14.937], [8.82, 7.094, 21.133], [10.575, 8.508, 20.647], [1.68, 2.047, 18.872], [9.024, 1.824, 18.984], [10.572, 9.755, 22.234], [3.184, 2.507, 16.775], [3.573, 5.98, 20.846], [1.549, 8.832, 11.494], [5.204, 2.4, 18.985], [1.822, 7.093, 21.131], [10.526, 3.593, 16.474], [8.647, 4.293, 18.452], [1.495, 9.657, 15.408], [8.822, 8.462, 22.604], [8.822, 0.404, 22.662], [7.124, 2.918, 18.447], [3.41, 7.702, 16.876], [3.711, 4.115, 14.144], [10.573, 3.255, 20.653], [7.603, 0.839, 13.12], [0.179, 8.552, 18.604], [3.306, 3.307, 18.549], [0.144, 7.434, 16.937], [5.323, 1.844, 21.133], [3.573, 8.507, 20.648], [1.822, 5.653, 22.658], [5.322, 5.653, 22.66], [5.923, 7.029, 14.179], [1.822, 1.844, 21.135], [8.823, 3.213, 22.608], [8.905, 7.318, 19.098], [3.868, 4.918, 17.402], [8.818, 5.653, 22.661], [7.07, 5.98, 20.846], [1.746, 9.801, 18.317], [7.076, 8.508, 20.648], [1.822, 8.462, 22.602], [7.074, 0.732, 20.845], [1.823, 0.403, 22.661], [3.867, 8.906, 18.353], [10.571, 4.507, 22.237], [6.381, 9.911, 12.331], [5.84, 9.623, 17.914], [3.74, 10.361, 16.835], [8.824, 1.845, 21.136], [10.57, 5.98, 20.847], [10.207, 0.939, 16.848], [0.64, 10.605, 13.688], [5.843, 5.745, 15.621], [9.7, 0.537, 10.912], [3.263, 8.738, 14.916], [10.179, 2.142, 15.325], [3.308, 2.049, 13.838], [7.55, 5.218, 16.458], [5.366, 7.393, 18.987], [7.636, 7.671, 13.333], [4.418, 3.547, 10.598], [6.537, 3.746, 10.919], [7.415, 1.182, 17.308], [3.264, 5.48, 12.619], [1.007, 0.86, 11.704], [4.962, 1.766, 15.115]]}, "run_times": ["melt and quench of 2 cells with the learned potential PET-MAD, 64 runs (160 atoms): 4,083 to 8,524 s each on 4 vCPUs (AMD EPYC).", "r²SCAN relaxation, 127 runs (160 atoms): 105 to 904 s each on 16 vCPUs (AMD EPYC, Intel Xeon).", "HSE06 single point, 4 runs (160 atoms): 442 to 1,433 s each on 16 vCPUs (AMD EPYC, Intel Xeon)."]}